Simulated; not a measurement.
{"formula": "As8Se3", "space_group": "R-3m", "property": "relaxed structure and formation energy", "method": {"name": "r²SCAN+rVV10", "program": "dft", "known_error": "On layered crystals in our tests, it missed measured formation enthalpies by 0.08 eV per atom and volumes by 1.9% on average. Its competing phases and elements may have used any of our builds. Put on one zero, their energies agreed within 0.13 meV per atom in nine of ten, but about one magnetic run in fifty ended in another state."}, "notes": ["The hull is built from a list of measured and predicted phases of these elements, in the same method. Most of those were relaxed by a learned potential and then loosely by DFT, which in a few left the potential's cell as it was.", "The states at the Fermi level are averaged over about 0.1 eV.", "A label such as As1 counts that element's sites, in the structure's order.", "The formation energy is relative to grey As and trigonal Se.", "Our list of phases has no other structure of this formula, so none was compared."], "structure": {"cell": {"a": 3.747, "c": 61.524}, "sites": [["As", "6c", 0, 0, 0.0973], ["As", "6c", 0, 0, 0.1771], ["As", "6c", 0, 0, 0.3618], ["As", "6c", 0, 0, 0.4517], ["Se", "3a", 0, 0, 0], ["Se", "6c", 0, 0, 0.2811]], "relaxed_in": "r²SCAN+rVV10", "before_relaxation": {"source": "a guess, made by putting other elements into a known structure and scaling its cell", "space_group": "R-3m", "cell": {"a": 3.904, "c": 57.84}, "sites": [["As", "6c", 0, 0, 0.0954], ["As", "6c", 0, 0, 0.1784], ["As", "6c", 0, 0, 0.3637], ["As", "6c", 0, 0, 0.4523], ["Se", "3a", 0, 0, 0], ["Se", "6c", 0, 0, 0.2768]]}}, "values": {"formation_energy_eV_per_atom": -0.041, "energy_above_hull_meV_per_atom": 22, "cohesive_energy_eV_per_atom": 3.0, "band_gap_eV": 0.0, "states_at_fermi_level_per_eV_per_atom": 0.09, "unenhanced_sommerfeld_coefficient_mJ_per_K2_per_mol_of_atoms": 0.21, "density_g_per_cm3": 5.57, "volume_Å3_per_atom": 22.67, "magnetic_order": "none", "dimensions_of_bonding": 2, "is_polar": false, "nearest_neighbours_Å": {"As–As": 2.51, "As–Se": 2.61}, "neighbours": {"As1": "3 As at 2.52 Å", "As2": "3 As at 2.51 Å", "As3": "6 Se (3 at 2.61 and 3 at 2.78 Å) [AsSe₆ octahedron, angles 85 to 92°]", "As4": "3 As at 2.52 Å", "Se1": "6 As at 2.78 Å", "Se2": "3 As at 2.61 Å"}, "lowest_mixture_of_other_formulas": [{"formula": "As", "share_of_atoms": 0.545}, {"formula": "As2Se3", "space_group": "P2_1/c", "share_of_atoms": 0.455, "formation_energy_eV_per_atom": -0.137, "structure_is_from": "the Materials Project"}], "energy_above_that_mixture_meV_per_atom": 22}, "notes_on_the_results": {"notes": ["DFT reaches this structure both by itself and after a learned potential has taken the relaxation's first steps. No distortion of lower symmetry was looked for, except any that an order of spins or orbitals brings, so the crystal may be unstable against one.", "Through its 6 Se, As3 shares edges with 9 As, and corners with 3 As (As–Se–As 180°).", "The strongest bonds, judged by their lengths, form layers, and the shortest contact between those is As–As at 3.18 Å.", "No moments survive from a start with parallel spins.", "It has no gap, as the valence and conduction bands overlap, by at least 0.26 eV."]}, "run_times": {"relaxation_and_ground_state": ["The learned potential PET-MAD, first guess at the structure, which DFT may not use (11 atoms): 10 s on 4 vCPUs (Intel Xeon).", "r²SCAN+rVV10 single point, 3 runs (11 atoms): from 11 s to 14 s (both of those: 49 k-points, spin-polarised) on 4 vCPUs (AMD EPYC), summing to 37 s.", "r²SCAN+rVV10 single point (11 atoms, 169 k-points, spin-polarised, light settings): 6 s on 16 vCPUs (AMD EPYC).", "r²SCAN+rVV10 relaxation, 3 runs (11 atoms): from 13 s (64 k-points, 11 steps) to 20 s (196 k-points, 9 steps) on 16 vCPUs (AMD EPYC), summing to 47 s.", "r²SCAN+rVV10 relaxation, 2 runs (11 atoms, 49 k-points): 14 s (4 steps) and 19 s (8 steps) on 4 vCPUs (AMD EPYC).", "r²SCAN+rVV10 single point with band energies, 4 runs (11 atoms, 256 k-points): from 8 s (bands at 62 k-points) to 39 s (bands at 307 k-points) on 16 vCPUs (AMD EPYC), summing to 69 s.", "Together these used 38 vCPU-minutes."]}}